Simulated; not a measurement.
{"formula": "HfAs2O7", "space_group": "P2_1/c", "property": "point defect", "of": {"defect": "F on O's site", "site": ["O", "4e", 0.4621, 0.0665, 0.3649]}, "method": {"name": "HSE06 supercell at one k-point, with the atoms held where r²SCAN left them after a search in PBEsol, and corrected for its size", "program": "VASP 6.6.1, with our DFT code for the band gap and the permittivities, and pydefect 0.10.1 for the correction"}, "notes": ["VASP then ran HSE06 on three of the defect's structures and on the perfect cell, with the atoms held. Those are the states that were stable in r²SCAN or might become so, and the hybrid hasn't tested any other charge. The valence-band top is the perfect cell's highest level, moved by r²SCAN's step from its k-point to the true top, and the gap of 6.2 eV is HSE06's by our DFT code. These values leave out spin–orbit coupling, which hardly changes the ground state's gap.", "Only the nearest neighbours are listed, so longer bonds may be left out.", "The remaining notes are on the crystal's structure and ground state.", "The gap in r²SCAN is typically 20 to 30% too narrow, by our tests."], "caution": "Some of these results are doubtful; see the notes after them.", "values": {"host_band_gap_eV": 6.24, "stable_charges": [1, -1], "transition_levels": [{"charges": "+1/-1", "above_valence_band_eV": 3.33, "below_conduction_band_eV": 2.92}]}, "structure": {"cell": {"a": 5.423, "b": 13.27, "c": 10.186, "beta": 121.48}, "sites": [["Hf", "4e", 0.1314, 0.1531, 0.345], ["As", "4e", 0.2828, 0.6865, 0.5653], ["As", "4e", 0.3901, 0.0204, 0.69], ["O", "4e", 0.0191, 0.6768, 0.3828], ["O", "4e", 0.1395, 0.5282, 0.2186], ["O", "4e", 0.1822, 0.7457, 0.1666], ["O", "4e", 0.2676, 0.1197, 0.5729], ["O", "4e", 0.3294, 0.5623, 0.6314], ["O", "4e", 0.4036, 0.2233, 0.9112], ["O", "4e", 0.4621, 0.0665, 0.3649]], "relaxed_in": "r²SCAN", "starting_structure": "a guess, made by putting other elements into another crystal's structure, and relaxing or resizing it with learned potentials"}, "ground_state": {"method": "r²SCAN", "program": "our DFT code", "energy_above_hull_meV_per_atom": 0, "magnetic_order": "none"}, "notes_on_the_results": {"notes": ["Charges from +1 to −1 were calculated, in a supercell of 80 atoms whose images lie 10.2 Å apart. There, at one mean-value k-point, away from Γ, VASP relaxed 14 defect structures with PBEsol, and then, with r²SCAN, the best at each charge that the defect held. A relaxation stops, often at its first step in the second functional, once it is predicted to gain under 4 meV more in the first or 8 meV in the second, and that gain is counted. One that runs out of steps may have up to 50 meV left. The size correction (after Kumagai and Oba) uses a static permittivity of 8.0 to 8.5 by axis. Of three sites it is on the one that is lowest at a charge of +1, by 0.01 and 0.02 eV in PBEsol. Its other charges were started only there, and on another site its levels may differ. Of the seven sites that O has, only three were calculated.", "As the Fermi level rises through the gap, the defect's charge goes from +1 to −1. (+1/−1) lies 3.33 eV above the valence-band top and 2.92 eV below the conduction-band bottom. It takes more than one electron at once (negative U), and there the charge 0 lies 0.64 eV higher.", "Counting from the valence-band top, the study from r²SCAN's energies, in the same gap, has (+1/−1) at 3.22 eV.", "At a charge of +1, it has 1 As at 1.78 Å and 1 Hf at 2.29 Å, where O had 1 As at 1.66 Å and 1 Hf at 2.05 Å. At a charge of −1, it has 1 Hf at 1.90 Å, where O had 1 As at 1.66 Å and 1 Hf at 2.05 Å (of which 1 As is now 3.37 Å away), and one As atom has moved 1.6 Å away from the defect's site.", "HSE06 often makes so wide a gap too narrow, by a few tenths of an eV or, in the widest, by over 2 eV, so levels may lie further from one edge or both than is given, and one just inside the true gap may be missed."], "on_the_method": {"known_error": "Twenty donors' levels were 0.13 eV from measured ones on average, but the eight deeper than 0.1 eV were 0.3 off and the worst 1.2."}}, "run_times": {"this_property": ["Our DFT code, r²SCAN single point (40 atoms, 24 k-points): 13 s on 16 vCPUs (AMD EPYC).", "Our DFT code, HSE06 single point (40 atoms, 12 k-points): 2.5 min on 32 vCPUs (AMD EPYC).", "Our DFT code, r²SCAN single point with band energies (40 atoms, 40 k-points, bands at 4 k-points): 18 s on 16 vCPUs (AMD EPYC).", "Our DFT code, r²SCAN DFPT Γ-point phonons, permittivity and Born charges with their ground state (40 atoms, 24 k-points, further k-points of its own for the field's response): 3.9 min on 16 vCPUs (AMD EPYC).", "pydefect, finite-size charge corrections, 15 runs: 2 to 3 s each on 4 vCPUs (AMD EPYC), summing to 38 s.", "Its runs, timed or not, include those on the perfect crystal, and the semilocal search for the defect's structures."]}}